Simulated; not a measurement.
{"formula": "Fe3OF7", "space_group": "Cc", "property": "altermagnetism and spin splitting", "method": {"name": "r²SCAN+U (U = 2.5 eV on Fe)", "program": "dft", "known_error": "Its classing of a given order agreed with a second analysis for all 137 antiferromagnets in our tests, and r²SCAN overstated the largest splitting by 40% in the one metal that we set against photoemission (Yang et al., arXiv:2405.12575)."}, "notes": ["These values belong to the calculated collinear order, which may well not be the real one, and another order would have others.", "The remaining notes are on the crystal's structure and ground state.", "In our tests on five chlorides and bromides, the gap in r²SCAN with a U was up to 1.5 eV too narrow. We have tested no fluoride, whose gap may be several eV too narrow.", "r²SCAN+U can choose the wrong magnetic order, or give one to a crystal that really has none."], "values": {"is_altermagnet": true, "largest_spin_moment_within_a_sphere_μB": 4.02, "wave_type": "d", "mean_splitting_in_the_top_1_eV_of_filled_states_eV": 0.024, "mean_splitting_in_the_bottom_1_eV_of_empty_states_eV": 0.008, "largest_splitting_in_those_filled_states_eV": 0.097, "is_clearly_below_other_sorts_of_order": false, "best_other_order_less_best_altermagnet_meV_per_magnetic_atom": null}, "structure": {"cell": {"a": 10.692, "b": 5.72, "c": 10.39, "beta": 109.52}, "sites": [["Fe", "4a", 0, 0.0057, 0], ["Fe", "4a", 0.002, 0.2815, 0.2654], ["Fe", "4a", 0.2429, 0.2288, 0.5051], ["O", "4a", 0.1082, 0.0379, 0.3885], ["F", "4a", 0.0913, 0.2432, 0.1324], ["F", "4a", 0.1237, 0.2288, 0.6147], ["F", "4a", 0.1318, 0.4831, 0.3874], ["F", "4a", 0.366, 0.0243, 0.6397], ["F", "4a", 0.3676, 0.263, 0.4061], ["F", "4a", 0.3813, 0.4673, 0.6254], ["F", "4a", 0.3928, 0.2605, 0.8822]], "relaxed_in": "r²SCAN+U (U = 2.5 eV on Fe)", "starting_structure": "a calculated one from the Alexandria database"}, "ground_state": {"method": "r²SCAN+U", "program": "dft", "energy_above_hull_meV_per_atom": 149, "magnetic_order": "antiferromagnetic"}, "notes_on_the_results": {"notes": ["In the calculated order, spins are opposed in all of the Fe1–Fe3 pairs at 2.91 Å and in all of the Fe2–Fe3 pairs at 2.94 Å. An element's sites are numbered as they come in the structure. The real crystal's pattern can be another.", "It is an altermagnet, of d-wave type. No translation or inversion takes one spin's atoms to the other's, but a glide reflection does. So the two spins' bands are split, with a sign that changes across two surfaces through Γ. Of the orders that were searched, the best that isn't an altermagnet came out no higher than it. The two oppose about the same shares of the near pairs of spins, so a list of orders by those shares may show them as one. An order that alternates from cell to cell is no altermagnet. For each of the 5 distinct ways to double the cell, the one that is most like this order was also run, with no atom moved from this order's own relaxed structure. The lowest of those, which alternates across the (110) planes, lies within 0.5 meV per Fe of it, which is too close to rank.", "The splittings leave out spin–orbit coupling, and are between each band and the same band of the other spin at its k-point. A mean splitting is over a mesh of 251 k-points that is skewed to keep off the planes where symmetry allows no splitting. The largest splitting found in the top 1 eV of the filled states is 0.097 eV, between −1.10 and −1.00 eV from the valence top, at the zone-boundary point k = (0.5, 0.5, 0). Bands are paired in order of energy, which understates a splitting where they cross. Here k is in the reciprocal axes of the conventional cell."]}, "run_times": {"this_property": ["r²SCAN+U single point with band energies (22 atoms, 144 k-points, bands at 125 k-points, spin-polarised): 86 s on 16 vCPUs (AMD EPYC).", "r²SCAN+U single point, 6 runs (spin-polarised): from 41 s (22 atoms, 120 k-points) to 72 s (44 atoms, 60 k-points) on 16 vCPUs (AMD EPYC), summing to 6.1 min.", "Together these used 2.0 vCPU-hours."]}}